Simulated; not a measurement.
{"material": "amorphous Ti₄₂Bi₃₃Nb₂₅ oxide", "nominal_atomic_percent": {"Bi": 11.15, "Nb": 8.45, "O": 66.22, "Ti": 14.19}, "how_its_cells_were_made": "The learned potential PET-MAD-S 1.6 cooled 6 melts of about 102 atoms (starting temperature 3500 to 4100 K) at 77 to 90 K/ps, with its pressure corrected to DFT's, to 45% of their starting temperature, and then to 300 K in a few ps. VASP, in r²SCAN+rVV10 without spin, then relaxed each glass's atoms and volume at 0 K. Springs kept the hot anions from pairing. So fast a quench leaves more disorder than a real glass has, and the composition may really crystallise or unmix.", "cell": "Number 2 of 6. One cell's values scatter about the glass's.", "atoms_in_the_cell": {"Bi": 12, "Nb": 8, "O": 68, "Ti": 15}, "structure": {"method": "A learned potential's quench, last relaxed in r²SCAN+rVV10 by our DFT code.", "cubic_cell_side_angstrom": 11.257, "positions_angstrom": {"Bi": [[10.22, 2.35, 10.45], [10.79, 8.78, 1.45], [0.44, 1.06, 6.92], [3.14, 8.57, 0.3], [1.74, 9.54, 4.26], [3.03, 7.14, 7.34], [9.81, 5.85, 3.43], [5.36, 11.13, 9.11], [9.27, 10.9, 4.55], [1.75, 4.87, 10.1], [4.24, 4.46, 2.36], [8.79, 9.2, 7.62]], "Nb": [[5.08, 3.34, 8.72], [9.71, 5.62, 11.12], [8.46, 10.73, 10.63], [3.24, 1.65, 0.19], [7.08, 1.63, 6.57], [1.12, 11.04, 10.19], [7.84, 5.59, 7.87], [5.27, 9.58, 6.02]], "O": [[6.32, 4.77, 1.31], [6.78, 8.28, 3.04], [7.8, 7.38, 8.2], [6.27, 10.92, 2.77], [1.13, 6.02, 7.05], [11.11, 4.33, 11.17], [2.74, 6.41, 0.94], [4.48, 9.17, 1.89], [5.44, 3.97, 4.1], [1.96, 7.71, 9.07], [11.08, 10.54, 2.77], [8.8, 3.79, 0.79], [0.81, 10.28, 8.55], [6.2, 10.62, 11.16], [8.63, 6.47, 1.21], [8.15, 1.3, 10.85], [4.86, 2.68, 6.85], [3.01, 10.86, 10.62], [11.14, 10.8, 5.52], [2.9, 7.55, 3.76], [0.26, 7.93, 4.07], [6.15, 4.9, 8.37], [8.36, 9.83, 1.03], [7.35, 6.01, 3.65], [6.03, 3.29, 10.4], [4.94, 6.46, 2.58], [5.69, 0.06, 6.65], [10.73, 7.97, 7.52], [8.6, 5.13, 9.74], [4.41, 8.99, 7.54], [1.3, 2.01, 3.55], [2.65, 3.39, 0.24], [9.19, 7.58, 5.23], [9.81, 1.42, 3.62], [5.36, 7.66, 5.19], [9.65, 9.25, 9.63], [11.26, 5.47, 5.05], [6.32, 7.84, 0.56], [7.47, 10.39, 8.97], [0.76, 9.2, 10.94], [10.75, 3.92, 2.95], [8.7, 0.68, 6.49], [8.5, 3.86, 3.96], [4.21, 1.45, 4.05], [2.03, 4.97, 3.14], [10.42, 0.09, 10.71], [2.42, 0.95, 6.34], [3.52, 4.27, 8.87], [6.8, 1.51, 4.7], [2.58, 3.64, 5.29], [4.11, 1.75, 9.73], [1.68, 8.7, 1.93], [6.52, 1.67, 8.45], [1.73, 8.31, 6.13], [7.14, 5.97, 6.04], [0.01, 6.5, 1.73], [1.7, 0.71, 1.13], [4.64, 1.8, 1.39], [4.16, 9.79, 4.55], [7.48, 3.48, 6.48], [0.08, 3.0, 5.85], [10.48, 1.94, 1.27], [0.55, 3.84, 8.55], [7.18, 9.25, 5.79], [10.77, 6.88, 10.23], [9.58, 5.12, 7.25], [7.28, 2.23, 2.17], [1.17, 1.63, 9.95]], "Ti": [[7.37, 7.51, 4.87], [4.62, 8.08, 3.5], [1.02, 3.7, 4.21], [6.4, 9.59, 1.4], [9.22, 2.8, 2.6], [0.02, 4.51, 6.99], [7.06, 3.22, 0.6], [1.74, 6.65, 2.42], [6.76, 6.63, 1.79], [0.11, 7.26, 5.85], [3.57, 2.18, 5.59], [0.18, 8.34, 9.19], [5.8, 1.3, 3.12], [7.01, 4.45, 4.82], [0.37, 1.01, 2.35]]}}, "density": {"method": "The volume that VASP's r²SCAN+rVV10 gave after the learned potential's quench.", "known_error": "It was 4% from the measured density (root mean square) in 45 oxide glasses and dense films.", "g_per_cm3": 5.89}, "thermal_conductivity": {"method": "Calculated by the harmonic theory of Allen and Feldman, in r²SCAN+rVV10 without spin, by our plane-wave PAW DFT code. That relaxed the cell's atoms again at its volume, to 0.003 eV/Å, and found its force constants by perturbation theory, at 500 eV and Γ. They were interpolated to 4×4×4 wavevectors, with the long-ranged forces of the Born charges. A mode's diffusivity sums its couplings to the others by the heat flux, and we gave that sum's delta function a Gaussian's standard deviation of 1 meV, which is four spacings of the lower half of the modes. The modes have Bose–Einstein statistics, and the structure is frozen at every temperature. Anharmonicity, the long free paths of sound waves, any electrons' heat and a film's interfaces are left out.", "known_error": "It usually reads low, and it failed its check on films. For about 55 bulk oxide glasses at room temperature, it gave a median 0.8 of the measured value, and 0.65 to 1.1 for eight in ten. About a quarter of those were measured as diffusivities, which we multiplied by our own heat capacities. For 19 oxide and nitride films the median was 0.8 too, but that range was 0.5 to 1.6, and it predicted the changes between one laboratory's films no better than assuming none. In–Zn and In–Ga–Zn oxides read 0.45 to 0.75, and no oxide of Hf or Zr could be checked. Other temperatures are nearly unchecked, and the cold values can be much lower still, as Si₃N₄'s was at 100 K.", "cautions": ["Some of these results are doubtful; see the notes after them."], "at_300_k_w_per_m_k": 0.79, "along_x_y_and_z_at_300_k_w_per_m_k": [0.797, 0.789, 0.786], "by_temperature_w_per_m_k": {"100 K": 0.377, "150 K": 0.538, "200 K": 0.652, "250 K": 0.733, "300 K": 0.79, "400 K": 0.862, "500 K": 0.902, "600 K": 0.926}, "notes_on_the_results": {"cautions": ["In this cell, some interpolated modes away from Γ are imaginary, and are left out."]}}, "dielectric_response": {"method": "Perturbation theory in r²SCAN+rVV10 by our DFT code, on a shifted 2×2×2 mesh, with the ions' part from the harmonic modes at Γ. One soft mode can dominate that part in a cell.", "known_error": "These weren't themselves checked against measurements. In 356 oxide cells both constants were a median 2% above those of a method in VASP, whose static constant erred by about 25% against measured oxides. That one was 1.6 to 1.8 times too high for five of nine films with much La or Zr, and only 0.4 to 0.6 of the four highest measured constants, those of Nb₂O₅, SrTa₂O₆, LaLuO₃ and a bismuth borate.", "electronic_dielectric_constant": 5.24, "static_dielectric_constant": 31.8, "mean_born_charges_e": {"Bi": 4.5, "Nb": 6.17, "O": -2.68, "Ti": 5.25}}, "run_times": ["r²SCAN+rVV10 relaxation, perturbation theory with a field and Allen–Feldman sums in our DFT code (103 atoms): 587 s on 16 vCPUs (AMD EPYC)."]}